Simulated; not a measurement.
{"series": "Y in the voids of amorphous W–N", "what_changes": "the share of N", "about": "These values are gathered from the members' own records, and the series may have further members that aren't given here. A pair of members is compared in the methods that have both. The methods disagree on it if two put it in opposite orders, each by more than any stated margin, and it's otherwise too close to tell if one is within that margin. Signs are counted likewise. A percentage is null where the mean size is within the margin. Agreement between methods doesn't show that they're right.", "quantities": [{"quantity": "the mean solution energy of an extra atom that was put into a void, against its element, in eV", "methods_and_checks": ["Plane-wave PAW DFT, on paths that a learned potential proposed, in cells of 100 to 120 atoms that learned potentials quenched. The other methods are single points on them, and PBEsol's and RPBE's are scaled to their own volumes. This missed its check. It rests on three loose measurements of Cu's activation energy, with a mark of 25% on average. The last probably includes the energy of solution, and our mean top over the element is 58% under it. We found no value that we could use for amorphous Ta–N, Ta–Si–N, Ti–Si–N, W–N or a carbide. In 32 scored cases in metallic glasses the same barrier was on average 53% off, and too low in all. So these single hops' barriers and rates shouldn't be taken for those of long-range diffusion. No solution energy was checked. Sites differ, so in nitrides and carbides a case's mean solution energy has a standard error of about 0.24 eV (34% of its typical size), and its mean barrier one of 0.23 eV (18%). In other hosts those are 0.16 eV (26%) and 0.18 eV (16%)."], "members": [{"member": "amorphous W₄N", "note": "In 4 of 6 places it took a host atom's site.", "r²SCAN": 0.62, "PBEsol": 0.51, "RPBE": 0.67}, {"member": "amorphous W₂N", "note": "In 1 of 6 places it took a host atom's site. Its record has doubts on 4 of 6 places.", "r²SCAN": -1.5, "PBEsol": -1.63, "RPBE": -1.12}, {"member": "amorphous WN", "note": "Its record has doubts on 3 of 6 places.", "r²SCAN": -2.83, "PBEsol": -3.12, "RPBE": -2.27}], "agreement": {"margin": 0.05, "all methods": {"on_each_member's_sign": {"agree": 3, "disagree": 0}, "on_each_pair's_order": {"agree": 3, "disagree": 0}}, "PBEsol against r²SCAN": {"on_each_member's_sign": {"agree": 3, "disagree": 0}, "on_each_pair's_order": {"agree": 3, "disagree": 0}, "mean_difference": -0.177, "mean_absolute_difference_as_percent_of_the_mean_size": 10.7, "mean_absolute_difference_in_changes_between_members_as_percent_of_their_mean_size": 5.2}, "RPBE against r²SCAN": {"on_each_member's_sign": {"agree": 3, "disagree": 0}, "on_each_pair's_order": {"agree": 3, "disagree": 0}, "mean_difference": 0.33, "mean_absolute_difference_as_percent_of_the_mean_size": 20.0, "mean_absolute_difference_in_changes_between_members_as_percent_of_their_mean_size": 14.8}}}, {"quantity": "the mean barrier of the lowest single hop that was found from where it came to rest, in eV", "methods_and_checks": ["Plane-wave PAW DFT, on paths that a learned potential proposed, in cells of 100 to 120 atoms that learned potentials quenched. The other methods are single points on them, and PBEsol's and RPBE's are scaled to their own volumes. This missed its check. It rests on three loose measurements of Cu's activation energy, with a mark of 25% on average. The last probably includes the energy of solution, and our mean top over the element is 58% under it. We found no value that we could use for amorphous Ta–N, Ta–Si–N, Ti–Si–N, W–N or a carbide. In 32 scored cases in metallic glasses the same barrier was on average 53% off, and too low in all. So these single hops' barriers and rates shouldn't be taken for those of long-range diffusion. No solution energy was checked. Sites differ, so in nitrides and carbides a case's mean solution energy has a standard error of about 0.24 eV (34% of its typical size), and its mean barrier one of 0.23 eV (18%). In other hosts those are 0.16 eV (26%) and 0.18 eV (16%)."], "members": [{"member": "amorphous W₄N", "note": "5 of 6 places gave a value. In 4 of 6 places it took a host atom's site.", "r²SCAN": 2.59, "PBEsol": 2.7, "RPBE": 2.36}, {"member": "amorphous W₂N", "note": "In 1 of 6 places it took a host atom's site. Its record has doubts on 4 of 6 places.", "r²SCAN": 2.58, "PBEsol": 2.55, "RPBE": 2.22}, {"member": "amorphous WN", "note": "Its record has doubts on 3 of 6 places.", "PBEsol": 1.96, "RPBE": 1.71}]}, {"quantity": "the mean energy at that hop's top, against the guest's element, in eV", "methods_and_checks": ["Plane-wave PAW DFT, on paths that a learned potential proposed, in cells of 100 to 120 atoms that learned potentials quenched. The other methods are single points on them, and PBEsol's and RPBE's are scaled to their own volumes. This missed its check. It rests on three loose measurements of Cu's activation energy, with a mark of 25% on average. The last probably includes the energy of solution, and our mean top over the element is 58% under it. We found no value that we could use for amorphous Ta–N, Ta–Si–N, Ti–Si–N, W–N or a carbide. In 32 scored cases in metallic glasses the same barrier was on average 53% off, and too low in all. So these single hops' barriers and rates shouldn't be taken for those of long-range diffusion. No solution energy was checked. Sites differ, so in nitrides and carbides a case's mean solution energy has a standard error of about 0.24 eV (34% of its typical size), and its mean barrier one of 0.23 eV (18%). In other hosts those are 0.16 eV (26%) and 0.18 eV (16%)."]}]}